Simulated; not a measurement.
{"formula": "PaCo2SiC", "space_group": "Cmcm", "property": "plasma frequency and Fermi velocity", "method": {"name": "r²SCAN", "program": "The DFT code and BoltzTraP2 26.3.1", "known_error": "In our tests on 28 metals, its plasma frequencies missed the measured ones by 13% in the median and were mostly too high, most of all in the magnets Fe and FeSn, at 1.7 and 2.6 times the measured."}, "notes": ["BoltzTraP2 interpolated the bands from 1636 irreducible k-points. The sums over the Fermi surface are at 300 K, without spin–orbit coupling, averaged over magnetic domains. The plasma frequency is Drude's, unscreened. All electrons are taken to have one mean free path λ, which isn't calculated. Correlations that make electrons heavier are left out.", "In reality an actinide's 5f bands are much changed by spin–orbit coupling and by correlation, which are left out, so these figures are only a rough guide wherever those bands reach the Fermi level.", "These are the figures of the magnetic order that is given, and can change much with that order.", "The remaining notes are on the crystal's structure and ground state.", "Few compounds of Pa have been made, so a missing competing phase is likelier than usual.", "r²SCAN puts the magnetic metals Cr, Fe and Co too low in energy beside many of their compounds, so one that has been made can seem unstable, most of all where that element is among its competing phases.", "A non-collinear magnetic order, of which none was calculated, may be lower.", "DFT can miss strong correlation in the 5f bands of protactinium, so the real states at the Fermi level may be quite different.", "r²SCAN can give a metal moments that are too large, or that the real one lacks, and can choose the wrong order."], "caution": "The crystal's structure or ground state is in some doubt; see the notes after the results.", "values": {"plasma_frequency_eV": 1.74, "rms_fermi_velocity_1e5_m_per_s": 1.68, "resistivity_times_mean_free_path_1e-16_ohm_m2": 30.0, "lowest_plasma_frequency_eV": 1.68, "highest_plasma_frequency_eV": 1.85, "resistivity_times_mean_free_path_along_best_axis_1e-16_ohm_m2": 28.4, "resistivity_times_mean_free_path_along_worst_axis_1e-16_ohm_m2": 31.2}, "structure": {"cell": {"a": 3.656, "b": 10.752, "c": 6.668}, "sites": [["Pa", "4c", 0, 0.4462, 0.25], ["Co", "8f", 0, 0.1676, 0.0534], ["Si", "4c", 0, 0.7237, 0.25], ["C", "4a", 0, 0, 0]], "relaxed_in": "r²SCAN", "starting_structure": "a calculated one from the Alexandria database"}, "ground_state": {"method": "r²SCAN", "program": "dft", "energy_above_hull_meV_per_atom": 31, "magnetic_order": "antiferromagnetic", "kind_of_order_is_decided_in_this_method": false}, "notes_on_the_results": {"notes": ["The plasma frequency is 1.85 eV along b, 1.69 along c and 1.68 along a, with a root mean square of 1.74. On their own k-mesh, these sums have 0.54 states per eV and atom at the Fermi level.", "The resistivity times λ is 28.4 × 10⁻¹⁶ Ω m² along b, 30.5 along c and 31.2 along a, with a harmonic mean of 30.0.", "The remaining notes are on the crystal's structure and ground state.", "The magnetic order is undecided, since the lowest states are too close to rank with confidence."]}, "run_times": {"this_property": ["r²SCAN single point with band energies, 12 runs (20 atoms, 400 k-points, spin-polarised): from 40 s (bands at 220 k-points) to 2.1 min (bands at 328 k-points) on 16 vCPUs, summing to 16 min.", "BoltzTraP2, band interpolation and Boltzmann transport, 4 runs (20 atoms, 22 bands): from 4 s (90 irreducible k-points) to 17 s (1,636 irreducible k-points) on 4 vCPUs, summing to 32 s.", "Together these used 4.3 vCPU-hours."]}}